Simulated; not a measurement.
{"formula": "Li3Rh2Al4", "space_group": "P-3m1", "property": "optical response and colour of a metal", "method": {"name": "r²SCAN", "program": "dft", "known_error": "In our tests on 21 metals, its reflectance near 633 nm missed the measured one by 4 percentage points in the median, but by 19 to 28 in copper, TiN and AuAl₂, and in an earlier test by 38 in VN."}, "notes": ["The spectrum is that of independent particles, without local fields or spin–orbit coupling. The free electrons' damping isn't calculated, but taken as 0.1 eV. The transitions between bands are smeared by 0.1 eV, and their lifetimes, which would smooth peaks and dips, are left out.", "A reflectance is a flat surface's at normal incidence, and the colour is that of its mirror reflection in daylight. They and ε are means over polarisations. The film is free-standing and has that mean ε, and the sunlight is AM1.5G. The sphere is far smaller than the wavelength, and a value for a range is a mean over photon energy.", "The lowest plasmon is taken as the first energy at which ε₁ rises through zero with an ε₂ under 2, or under 5 if that zero is sharp. The strongest peak of energy loss can lie far higher. Over 8 eV ε₁ often grazes zero, so the plasmon can be many eV wide, and another zero could have counted. Its energy hasn't been tested against measurement."], "structure": {"cell": {"a": 4.231, "c": 7.977}, "sites": [["Li", "1a", 0, 0, 0], ["Li", "2d", "1/3", "2/3", 0.4531], ["Rh", "2d", "1/3", "2/3", 0.7907], ["Al", "2c", 0, 0, 0.3188], ["Al", "2d", "1/3", "2/3", 0.1134]], "relaxed_in": "r²SCAN", "starting_structure": "a calculated one from the Alexandria database"}, "values": {"unscreened_plasma_energy_of_free_electrons_eV": 6.48, "least_unscreened_plasma_energy_over_polarisations_eV": 5.64, "polarisation_of_plasmon_and_onset": "across c", "lowest_plasmon_eV": 16.93, "interband_onset_eV": null, "reflectance_percent": {"450 nm": 51, "550 nm": 54, "633 nm": 68, "650 nm": 71}, "permittivity_at_633_nm": {"ε1": -9.0, "ε2": 7.8}, "interband_ε2": {"0.5 eV": 64, "0.75 eV": 38, "1 eV": 19, "1.25 eV": 12, "1.5 eV": 9.2, "2 eV": 7.1, "3 eV": 4.8, "5 eV": 6.9}, "plasmonic_quality_−ε1/ε2_at_633_nm": 1.2, "colour_CIELAB": {"L*": 80, "a*": 6, "b*": 7, "C*": 10}, "sunlight_absorbed_by_an_opaque_piece_percent": 29, "daylight_through_a_10_nm_film_percent": 45, "width_of_hyperbolic_range_eV": 0.0, "absorption_of_a_small_sphere_in_water_um2_per_um3": {"400 to 700 nm": 33, "700 to 1350 nm": 3.7}, "mean_interband_ε2_from_800_to_2500_nm": 25}, "ground_state": {"method": "r²SCAN", "program": "dft", "energy_above_hull_meV_per_atom": 16, "magnetic_order": "none"}, "notes_on_the_results": {"notes": ["The free electrons' plasma energy is 6.48 eV (6.9 across c and 5.6 along c). The plasmon is given for light polarised across c, where the crystal conducts best. That polarisation's ε₁ first rises through zero at 3.36 eV, but with an ε₂ of 5.0 that is too damped to count as a plasmon. The lowest zero that is sharp, or has little loss, is the plasmon at 16.93 eV.", "Up to 8 eV, the mean ε₂ of the transitions between bands has local peaks of 8.2 at 4.2 eV and 7.1 at 7.5 eV. For light polarised across c, the ε₂ of the transitions between bands is already over 1 at 0.3 eV, the lowest energy that is looked at, so no onset is given. A clear window, in which it stays under 1 just above the plasmon, is looked for only where the plasmon lies under 5 eV.", "At 633 nm, depending on the polarisation, it reflects 70% across c and 65% along c, a contrast of 5 points.", "Between 0.5 and 5 eV, a small sphere of it in water absorbs with its most prominent peak at 3.04 eV, where its cross-section for each volume is 55 μm² per μm³ and ε is −2.9 + 4.7i for the polarisation that absorbs most. By 5 eV that cross-section has risen further, to 69. The sphere's plasmon needs ε₁ near −3.5 and a small ε₂.", "From 6.51 eV to 7.42 eV, ε₁ is negative for one polarisation and positive for another, and that is the widest of several such stretches. But to count as hyperbolic it has to be larger in size than ε₂ in both, and no such range is 0.05 eV wide. Within that stretch it comes nearest at 7.24 eV, where ε is 0.46 + 6.2i across c and −1.3 + 5.3i along c."]}, "run_times": {"this_property": ["r²SCAN single point with independent-particle optics (9 atoms, 576 k-points, 79 bands, k·p interpolation between the k-points): 20 s on 4 vCPUs (AMD EPYC)."]}}